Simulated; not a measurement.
{"formula": "BaLaAuSe3", "space_group": "P2_1/m", "property": "band gap", "method": {"name": "HSE06, without phonons or spin–orbit coupling, but for the values that name the coupling", "program": "dft", "known_error": "In our tests on 150 semiconductors to which it gave 1 to 4 eV, HSE06 missed the measured gap by 0.3 eV on average, and was up to about 1 eV too narrow in ionic ones."}, "notes": ["The change that spin–orbit coupling makes to the gap is from HSE06 made self-consistent with it.", "Coordinates of k are in the reciprocal axes of the conventional cell."], "caution": "The crystal's structure or ground state is in some doubt; see the notes after the results.", "values": {"band_gap_eV": 1.41, "gap_type": "indirect, but nearly direct", "valence_top_at": "Γ", "conduction_bottom_at": "zone-boundary point k = (0, 0, 0.5)", "least_direct_gap_eV": 1.44, "least_direct_gap_at": "zone-boundary point k = (0, 0, 0.5)", "band_gap_with_spin_orbit_eV": 1.37, "gap_type_with_spin_orbit": "indirect", "least_direct_gap_with_spin_orbit_eV": 1.4}, "structure": {"cell": {"a": 8.911, "b": 4.311, "c": 9.505, "beta": 103.9}, "sites": [["Ba", "2e", 0.1906, 0.25, 0.2392], ["La", "2e", 0.6766, 0.25, 0.1695], ["Au", "2e", 0.0979, 0.25, 0.5861], ["Se", "2e", 0.0978, 0.25, 0.8657], ["Se", "2e", 0.5628, 0.25, 0.8409], ["Se", "2e", 0.7598, 0.25, 0.4901]], "relaxed_in": "r²SCAN+rVV10", "starting_structure": "a calculated one from the Alexandria database"}, "ground_state": {"method": "r²SCAN+rVV10", "program": "dft", "energy_above_hull_meV_per_atom": 53, "band_gap_eV": 0.98, "band_gap_with_spin_orbit_eV": 0.94, "magnetic_order": "none"}, "notes_on_the_results": {"notes": ["The remaining notes are on the crystal's structure and ground state.", "Another structure of this formula, one built by analogy with a form of BaGdAuSe₃, in space group Cmcm, lies 44 meV per atom below the crystal."]}, "run_times": {"this_property": ["HSE06 single point with band energies, 2 runs (12 atoms): 11 s (12 k-points, bands at 1 k-point) and 37 s (48 k-points, bands at 2 k-points) on 16 vCPUs (AMD EPYC).", "HSE06+SOC single point with band energies (12 atoms, 12 k-points, bands at 1 k-point): 60 s on 32 vCPUs (Intel Xeon).", "Together these used 45 vCPU-minutes."]}}